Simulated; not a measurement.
{"material": "amorphous Zr₃₁Ti₂₈Al₂₆Hf₁₅ oxide", "nominal_atomic_percent": {"Al": 9.06, "Hf": 5.23, "O": 65.16, "Ti": 9.76, "Zr": 10.8}, "how_its_cells_were_made": "The learned potential PET-MAD-S 1.6 cooled 6 melts of about 100 atoms (starting temperature 3300 to 4100 K) at 73 to 90 K/ps, with its pressure corrected to DFT's, to 45% of their starting temperature, and then to 300 K in a few ps. VASP, in r²SCAN+rVV10 without spin, then relaxed each glass's atoms and volume at 0 K. Springs kept the hot anions from pairing. So fast a quench leaves more disorder than a real glass has, and the composition may really crystallise or unmix.", "cell": "Number 3 of 6. One cell's values scatter about the glass's.", "atoms_in_the_cell": {"Al": 10, "Hf": 5, "O": 67, "Ti": 10, "Zr": 11}, "structure": {"method": "A learned potential's quench, last relaxed in r²SCAN+rVV10 by our DFT code.", "cubic_cell_side_angstrom": 10.675, "positions_angstrom": {"Al": [[7.41, 4.71, 8.16], [10.38, 0.23, 5.39], [2.52, 6.63, 1.96], [0.32, 4.34, 2.98], [9.22, 5.81, 4.96], [7.98, 8.95, 10.15], [2.46, 6.22, 9.54], [1.31, 8.95, 0.54], [0.21, 1.42, 2.64], [2.5, 2.75, 4.25]], "Hf": [[6.39, 1.29, 1.57], [9.23, 1.3, 10.15], [8.93, 9.76, 2.44], [6.4, 10.48, 4.66], [3.08, 0.37, 10.15]], "O": [[5.03, 0.5, 6.14], [6.87, 3.15, 2.64], [4.03, 9.17, 9.55], [3.08, 10.09, 4.36], [7.76, 9.13, 4.06], [9.05, 10.06, 9.31], [8.23, 7.78, 2.1], [1.17, 3.76, 7.45], [9.56, 9.57, 6.3], [1.82, 1.65, 3.14], [9.88, 2.82, 3.12], [0.66, 5.72, 9.81], [10.33, 10.67, 3.66], [6.59, 9.13, 6.42], [4.86, 3.02, 8.57], [5.63, 5.48, 3.92], [6.33, 0.5, 8.52], [10.13, 0.77, 1.15], [3.67, 5.36, 1.81], [2.28, 7.43, 0.32], [7.52, 1.15, 5.67], [4.07, 3.31, 3.7], [9.03, 7.47, 10.17], [5.26, 0.52, 3.17], [4.7, 0.51, 0.7], [2.41, 10.11, 1.25], [0.31, 7.98, 8.05], [7.64, 2.21, 0.21], [8.85, 4.17, 5.61], [10.67, 5.94, 6.22], [3.39, 0.61, 8.09], [3.68, 4.13, 6.52], [7.81, 2.96, 7.92], [0.93, 6.03, 2.32], [3.93, 6.36, 5.41], [2.1, 2.09, 9.8], [9.2, 5.02, 0.64], [0.97, 3.63, 1.38], [10.15, 3.05, 9.74], [4.38, 6.28, 9.85], [5.2, 3.36, 0.78], [6.63, 4.77, 9.73], [1.16, 10.35, 6.36], [6.23, 3.29, 5.49], [5.23, 8.63, 4.09], [10.53, 8.67, 1.44], [3.71, 8.99, 6.59], [7.66, 10.16, 0.82], [10.19, 1.27, 8.17], [1.75, 7.54, 5.28], [7.57, 6.65, 4.94], [5.26, 8.35, 1.48], [2.64, 1.91, 5.87], [2.42, 6.42, 7.82], [9.74, 7.65, 4.7], [6.47, 8.41, 9.4], [1.47, 4.21, 4.38], [9.47, 5.36, 3.27], [6.46, 5.77, 1.66], [6.22, 5.42, 7.12], [3.03, 7.93, 3.0], [7.76, 0.79, 3.08], [1.31, 9.92, 9.73], [2.85, 4.41, 9.65], [8.67, 7.36, 7.36], [9.12, 5.03, 8.27], [9.96, 1.9, 5.65]], "Ti": [[4.77, 4.3, 9.94], [8.1, 8.2, 5.92], [1.04, 3.75, 10.34], [5.27, 4.85, 5.72], [3.54, 8.04, 4.92], [3.03, 0.07, 6.01], [4.93, 4.36, 2.58], [0.18, 7.81, 6.08], [9.9, 6.61, 8.79], [5.01, 7.9, 10.41]], "Zr": [[3.97, 9.78, 2.46], [0.07, 10.03, 8.16], [2.88, 2.72, 7.84], [6.25, 1.96, 7.15], [9.9, 3.16, 7.29], [6.55, 7.21, 3.17], [2.09, 5.49, 6.18], [8.2, 2.67, 4.37], [7.48, 4.25, 0.88], [5.26, 9.69, 7.87], [9.82, 6.65, 1.55]]}}, "density": {"method": "The volume that VASP's r²SCAN+rVV10 gave after the learned potential's quench.", "known_error": "It was 4% from the measured density (root mean square) in 45 oxide glasses and dense films.", "g_per_cm3": 5.07}, "thermal_conductivity": {"method": "Calculated by the harmonic theory of Allen and Feldman, in r²SCAN+rVV10 without spin, by our plane-wave PAW DFT code. That relaxed the cell's atoms again at its volume, to 0.003 eV/Å, and found its force constants by perturbation theory, at 500 eV and Γ. They were interpolated to 4×4×4 wavevectors, with the long-ranged forces of the Born charges. A mode's diffusivity sums its couplings to the others by the heat flux, and we gave that sum's delta function a Gaussian's standard deviation of 1.2 meV, which is four spacings of the lower half of the modes. The modes have Bose–Einstein statistics, and the structure is frozen at every temperature. Anharmonicity, the long free paths of sound waves, any electrons' heat and a film's interfaces are left out.", "known_error": "It usually reads low, and it failed its check on films. For about 55 bulk oxide glasses at room temperature, it gave a median 0.8 of the measured value, and 0.65 to 1.1 for eight in ten. About a quarter of those were measured as diffusivities, which we multiplied by our own heat capacities. For 19 oxide and nitride films the median was 0.8 too, but that range was 0.5 to 1.6, and it predicted the changes between one laboratory's films no better than assuming none. In–Zn and In–Ga–Zn oxides read 0.45 to 0.75, and no oxide of Hf or Zr could be checked. Other temperatures are nearly unchecked, and the cold values can be much lower still, as Si₃N₄'s was at 100 K.", "at_300_k_w_per_m_k": 1.04, "along_x_y_and_z_at_300_k_w_per_m_k": [1.07, 1.06, 0.992], "by_temperature_w_per_m_k": {"100 K": 0.449, "150 K": 0.668, "200 K": 0.833, "250 K": 0.954, "300 K": 1.04, "400 K": 1.15, "500 K": 1.22, "600 K": 1.26}}, "dielectric_response": {"method": "Perturbation theory in r²SCAN+rVV10 by our DFT code, on a shifted 2×2×2 mesh, with the ions' part from the harmonic modes at Γ. One soft mode can dominate that part in a cell.", "known_error": "These weren't themselves checked against measurements. In 356 oxide cells both constants were a median 2% above those of a method in VASP, whose static constant erred by about 25% against measured oxides. That one was 1.6 to 1.8 times too high for five of nine films with much La or Zr, and only 0.4 to 0.6 of the four highest measured constants, those of Nb₂O₅, SrTa₂O₆, LaLuO₃ and a bismuth borate.", "electronic_dielectric_constant": 4.32, "static_dielectric_constant": 17.5, "mean_born_charges_e": {"Al": 3.09, "Hf": 4.95, "O": -2.38, "Ti": 4.73, "Zr": 5.14}}, "run_times": ["r²SCAN+rVV10 relaxation, perturbation theory with a field and Allen–Feldman sums in our DFT code (103 atoms): 560 s on 16 vCPUs (AMD EPYC)."]}